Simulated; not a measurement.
{"formula": "ScSI", "space_group": "Pmmn", "property": "relaxed structure and ground state", "method": {"name": "optB88-vdW", "program": "VASP 6.6.1", "in_general": "The crystal is relaxed with density functional theory in VASP, a plane-wave PAW code, using optB88-vdW, a nonlocal van der Waals functional, with spin. DFT starts from a learned potential's guess (PET-MAD or PET-OMat) where that lies near the starting structure, and from the starting structure too where the guess goes far. A few collinear magnetic orders are tried wherever a moment survives, and the relaxation keeps the starting symmetry unless such an order lowers it. All this is at 0 K, for perfectly ordered crystals, without zero-point energy, spin–orbit coupling or a Hubbard U. VASP gives the energies, forces and stresses, and our own optimiser moves the atoms and the cell, with the stress corrected for the finite cutoff.", "caveats": ["Spin–orbit coupling, which is left out, may narrow this gap. In our tests on 207 iodides, pooled over methods from PBE and r²SCAN to hybrids and G₀W₀, it took 0.2 eV off the gap in the median, and up to 0.5."]}, "structure": {"origin_choice": 2, "cell": {"a": 3.91, "b": 5.083, "c": 8.923}, "sites": [["Sc", "2a", 0.25, 0.25, 0.1118], ["S", "2b", 0.25, 0.75, 0.078], ["I", "2b", 0.25, 0.75, 0.65]], "relaxed_in": "optB88-vdW", "starting_structure": "a calculated one, made by putting other elements into a structure from the Materials Project or the Crystallography Open Database and relaxing it with the learned potential PET-OMat", "before_relaxation": {"space_group": "Pmmn", "origin_choice": 2, "cell": {"a": 3.927, "b": 5.105, "c": 10.147}, "sites": [["Sc", "2a", 0.25, 0.25, 0.0992], ["S", "2b", 0.25, 0.75, 0.0671], ["I", "2b", 0.25, 0.75, 0.6909]]}}, "values": {"volume_Å3_per_atom": 29.55, "density_g_per_cm3": 3.82, "formation_energy_eV_per_atom": -1.755, "band_gap_eV": 1.62, "least_direct_gap_eV": 1.66, "magnetic_order": "none"}, "notes_on_the_results": {"notes": ["Relaxed ScSI: space group Pmmn, 6 atoms in the primitive cell, 29.55 Å³ per atom, 3.82 g/cm³", "Neighbours: Sc has 4 S (2 at 2.56 and 2 at 2.59 Å) and 2 I at 2.89 Å [ScS₄I₂ octahedron, angles 85 to 98°]. S has 4 Sc (2 at 2.56 and 2 at 2.59 Å). I has 2 Sc at 2.89 Å (85° apart). The shortest Sc–Sc distance is 3.78 Å.", "The strongest bonds, judged by their lengths, form layers, and the shortest contact between those is I–I at 4.18 Å.", "DFT ends in this structure both from the starting structure and from a learned potential's guess.", "Formation energy: −1.755 eV per atom, from hcp Sc (space group P6_3/mmc), orthorhombic S₈ (space group Fddd) and solid I₂ (space group Cmce).", "Magnetism: no moments survive from a start with parallel spins.", "Band gap (optB88-vdW): 1.62 eV, indirect, from Γ to a point near k = (0.17, 0, 0.5). The least direct gap is 1.66 eV, at Γ. Spin–orbit coupling, which is left out, may narrow this gap. In our tests on 207 iodides, pooled over methods from PBE and r²SCAN to hybrids and G₀W₀, it took 0.2 eV off the gap in the median, and up to 0.5. Here k is in the reciprocal axes of the conventional cell."]}, "run_times": {"this_calculation": ["VASP, optB88-vdW single point, 2 runs (6 atoms, 24 k-points, spin-polarised, light settings): 28 to 32 s each on 16 vCPUs (Intel Xeon).", "The learned potential PET-OMat, finite-difference Hessian to precondition DFT's relaxation, 5 runs (6 atoms): 8 to 11 s each on 4 vCPUs (AMD EPYC), summing to 49 s.", "VASP, optB88-vdW relaxation, 5 runs (6 atoms): from 71 s (24 k-points, 3 steps) to 3.6 min (24 k-points, 7 steps) on 16 vCPUs, summing to 11 min.", "VASP, optB88-vdW single point with band energies (6 atoms, 60 k-points, bands at 171 k-points): 89 s on 16 vCPUs (Intel Xeon).", "Together these used 3.6 vCPU-hours."]}}